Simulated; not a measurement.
{"film": "amorphous HfSiO₄", "gas": "Ne", "method": "Plane-wave PAW DFT in VASP 6.6.1, at Γ, in fixed periodic cells with one neutral molecule or atom of the gas. The learned potential PET-MAD-S 1.6, with D3, proposed the sites and paths, and chose the optimiser's steps. Any structure here was then relaxed on r²SCAN+rVV10's own forces, with a cutoff of 400 eV and VASP's standard PAW datasets for most non-metals. Those settings also gave the vibrations, and leave multiple bonds such as N₂'s about 1% too long. Energies are single points at those structures, with more accurate datasets and a cutoff of 600 eV, in r²SCAN+rVV10, rev-vdW-DF2, PBE0-D3(BJ) and r²SCAN. The last lacks long-range dispersion, and any of them may prefer another site or path than the first's. Spin is assumed to be absent. Energies have no zero-point or thermal term, unless they say so.", "cells": "The film is modelled by 6 periodic cells, with no surface, which were chosen from 8 for a low energy, a wide gap and few dangling bonds. First the learned potential PET-MAD-S 1.6 quenched them from the melt at a median of about 70 K/ps, with springs to keep hot anions from pairing. r²SCAN, in an earlier build of our DFT code, then aged each by keeping whichever of over 100 local disturbances lowered it, and r²SCAN+rVV10 relaxed it to zero stress. This case tried 5 of them, with their atoms relaxed again in VASP.", "check_against_measurements": "This case has no verdict of its own. r²SCAN+rVV10's medians, with zero-point energy, were compared with measurements by marks that were set beforehand. Plain, melt-quenched amorphous SiO₂ passes, against silica glass. For He, Ne, H₂, O₂, Ar and N₂ the barriers to diffusion are off by 0.11 eV (14%) on average, and the permeabilities, at 200 to 1,000 °C, by a factor of 5. With Kr too, the permeabilities' activation energies are off by 0.16 eV (19%). Ar's barriers are too high, and O₂'s and N₂'s too low. SiO₂ of ordinary density that was built by bond switching is too open: its permeabilities are about 30 times too high, and their activation energies just miss their mark of 25%. A looser set of four barriers to diffusion, whose real films may differ from these cells, is off by 44%, and misses its mark of 35%. He's in amorphous ZrSiO₄ is within 1%, and water's is too low by under 10% in SiO₂ and by about a quarter in porous SiCOH, but H₂'s in hydrogenated carbon is six times too high. Against membranes that probably have pores or defects, with no mark, the activation energies of He and H₂ in SiC:H are six to eight times too high, and in the most methylated SiCOH, He's is about 20% too high and CO₂'s a third of the measured one. So a deposited film may pass a gas far more easily than these cells do.", "known_errors": "These are of the barrier to permeation in r²SCAN+rVV10, with percentages of the values' mean size. A case's cells scatter by 0.42 eV (37%) on average, as a standard deviation, so a median of five is itself rough. In cells of 22 films, nearly all of light elements, eight k-points or single points in a second code (our DFT code) each moved it by under 0.01 eV (under 1%) on average. Relaxing at the final settings moved it by 0.02 eV (1%), mostly through one cell that fell by a fifth. In the learned potential, eight copies of the cell with one molecule lowered it by 0.04 eV (3%) on average, and by up to 0.12 eV, in the 20 that converged. A harder search from another seed gave the same value, to 0.03 eV, in 24 of 28 cells, a lower one in two, a higher one in one, and no path in one. ", "film_alone": {"atoms_in_a_cell": {"Hf": 18, "O": 72, "Si": 18}, "density_g_per_cm3": 5.44, "median_gap_at_Γ_eV": {"r²SCAN+rVV10": 4.67, "rev-vdW-DF2": 4.16, "PBE0-D3(BJ)": 6.6, "r²SCAN": 4.69}}, "definitions": "A cell's path is the lowest that was found on which the gas can go on without end, in any one direction, through the periodic film. A window is a narrow place between two voids, and a top is a maximum of the energy along a path. The barrier to permeation is the highest top's energy minus the free gas's, and is negative where the whole path lies below that. The barrier to diffusion is that top's energy minus the cell's lowest site's, for a gas that has come to equilibrium among the sites. The gas has to stay whole, with no new covalent bond, though it may bind to a metal's ion, and H₂O, NH₃, HF and H₂ to any cation. Nothing here includes pinholes, cracks, grain boundaries, pores wider than a cell or transport after a reaction, any of which can carry far more in a real film. The potential searched the windows, dropping any hop in which the gas reacts, and it alone shows that a path joins up. DFT converged those of its tops that could be the highest, and their rivals, and then relaxed to both sides of the highest. A ring is a loop of the film's bonds at that top. The gas is followed in straight lines from the top to the minima on both sides, and may cross the smallest ring well before or after the top, which counts only if that ring is still whole. A larger ring is also named if one was found around the gas at the top. A top's lowest vibration is taken for the one along the path, and is left out. The gas's vibrations are harmonic, with the film held. One whose force constant is negative or under 0.05 eV/Å² is listed as soft, and is raised to that wherever it's used. The film's strain energy is that of its atoms as they stand, with the gas taken away, minus the relaxed film's. Two of the film's atoms count as bonded up to 0.33 Å beyond their covalent radii's sum, but not a metal to a metal, Si or Ge, nor two cations that only share an edge. A bond is listed as broken or made only if their distance also changes by more than 0.5 Å.", "cells_with_a_value": 5, "median_barrier_to_permeation_eV": {"r²SCAN+rVV10": 0.75, "rev-vdW-DF2": 0.94, "PBE0-D3(BJ)": 0.96, "r²SCAN": 0.9}, "methods_with_dispersion_agree_on_that": {"on_the_sign": true, "spread_eV": 0.21, "as_a_percent_of_r²SCAN+rVV10's": 28}, "median_barrier_to_diffusion_eV": {"r²SCAN+rVV10": 0.9, "rev-vdW-DF2": 0.98, "PBE0-D3(BJ)": 1.0, "r²SCAN": 0.93}, "r²SCAN+rVV10's_medians_with_the_gas's_zero-point_energy_eV": {"permeation": 0.78, "diffusion": 0.91}, "rough_permeability": {"about": "By transition-state theory at each cell's highest top alone: (kT/h) × (q_top/q_gas) × exp(−E/kT) × L²/(3V) ÷ RT. E is the barrier to permeation with no zero-point energy, L the path's repeat and V the cell's volume. q_top is the partition function of the gas's vibrations there, less the lowest, and q_gas the free ideal gas's in a unit volume, both from the bottoms of their wells. Every method takes r²SCAN+rVV10's vibrations. For a dilute gas, the flux through a film is this times the difference in pressure, divided by the thickness. It leaves out other paths and tops, tunnelling, the film's own motion and any change in the film on heating. It's therefore uncertain by a power of ten at best, and by many where the barrier is high, the film is cold or the cells differ.", "median_log10_of_mol_per_m_s_Pa": {"25 °C": {"r²SCAN+rVV10": -27.0, "rev-vdW-DF2": -30.3, "PBE0-D3(BJ)": -30.6, "r²SCAN": -29.5}, "200 °C": {"r²SCAN+rVV10": -22.2, "rev-vdW-DF2": -24.2, "PBE0-D3(BJ)": -24.4, "r²SCAN": -23.7}, "400 °C": {"r²SCAN+rVV10": -19.7, "rev-vdW-DF2": -21.2, "PBE0-D3(BJ)": -21.3, "r²SCAN": -20.8}, "900 °C": {"r²SCAN+rVV10": -17.2, "rev-vdW-DF2": -18.0, "PBE0-D3(BJ)": -18.1, "r²SCAN": -17.8}}, "r²SCAN+rVV10's_in_each_cell": {"25 °C": [-27.6, -27.0, -34.3, -20.6, -21.3], "200 °C": [-22.6, -22.2, -26.8, -18.1, -18.6], "400 °C": [-20.0, -19.7, -22.9, -16.8, -17.1], "900 °C": [-17.3, -17.2, -19.0, -15.5, -15.6]}}, "by_cell": {"cell 1": {"search": "The potential tried 73 windows and relaxed 27 hops among 17 sites, in 13,464 force calls. The path repeats after 11.0 Å. DFT was run at 2 of its 6 tops, and at 5 of rival paths.", "highest_top": {"energy_above_the_free_gas_eV": {"r²SCAN+rVV10": 0.79, "rev-vdW-DF2": 0.97, "PBE0-D3(BJ)": 0.97, "r²SCAN": 0.93}, "r²SCAN+rVV10": {"it_is": "a converged saddle", "zero-point_energy_above_the_free_gas's_eV": 0.03, "gas's_wavenumbers_per_cm": [160, 340], "nearest_contacts_Å": "Ne···O 2.29, Ne···O 2.43, Ne···O 2.47, Ne···O 2.62, Ne···Si 2.65, Ne···O 2.65", "gas's_Bader_charge": -0.04, "from_its_centre_to_the_untouched_film's_nearest_atom_Å": 1.85, "film's_largest_move_Å": "O 0.45", "film's_strain_energy_eV": 0.35, "film's_bonds_changed": "none", "film's_atoms_within_4_Å_of_that_centre": "O 1.57 1.64 0.28; O -1.07 -2.08 0.67; O -1.68 -0.91 -1.57; O 1.38 -2.10 -0.74; Si -2.27 -1.35 -0.09; O -1.13 2.40 0.12; Si 0.32 -2.83 0.24; Si 0.42 2.78 0.46; O -2.79 -0.01 0.63; Si 2.62 0.83 1.16; O 1.94 0.40 2.55; O 3.36 -0.47 0.42; Hf -3.03 1.84 0.05; Si -2.32 0.05 -2.69; O 1.09 -2.94 1.68; O -1.25 1.10 -3.28; O 0.51 3.22 2.02; Hf 3.29 -1.99 -1.10"}}, "barrier_to_diffusion_eV": {"r²SCAN+rVV10": 0.93, "rev-vdW-DF2": 1.03, "PBE0-D3(BJ)": 1.01, "r²SCAN": 0.95}, "the_step_across_that_top_in_r²SCAN+rVV10": {"gas's_move_Å": 5.6, "film's_largest_move_Å": 0.1, "smallest_ring_found_that_the_gas_passes_through": "Hf₂Si₄O₆", "top_above_the_minima_on_its_two_sides,_at_the_relaxations'_settings_eV": [0.93, 0.66]}}, "cell 2": {"search": "The potential tried 71 windows and relaxed 13 hops among 18 sites, in 7,512 force calls. The path repeats after 11.3 Å. DFT was run at 1 of its 6 tops, and at 0 of rival paths.", "highest_top": {"energy_above_the_free_gas_eV": {"r²SCAN+rVV10": 0.75, "rev-vdW-DF2": 0.94, "PBE0-D3(BJ)": 0.96, "r²SCAN": 0.9}, "r²SCAN+rVV10": {"it_is": "a converged saddle", "zero-point_energy_above_the_free_gas's_eV": 0.03, "gas's_wavenumbers_per_cm": [210, 310], "nearest_contacts_Å": "Ne···O 2.39, Ne···O 2.40, Ne···O 2.51, Ne···O 2.57, Ne···O 2.70, Ne···Hf 2.73", "gas's_Bader_charge": -0.05, "from_its_centre_to_the_untouched_film's_nearest_atom_Å": 2.01, "film's_largest_move_Å": "O 0.39", "film's_strain_energy_eV": 0.3, "film's_bonds_changed": "none", "film's_atoms_within_4_Å_of_that_centre": "O -0.02 1.75 -1.63; O 0.25 -2.11 1.11; O -1.99 1.43 0.57; O 2.52 -0.18 -0.47; O 0.30 -0.08 2.68; Hf 1.45 0.66 -2.21; Si -0.58 -1.40 2.29; Hf 1.66 -2.26 -0.18; O 1.09 -1.51 -2.20; Si -2.79 0.06 0.80; O -2.05 -0.87 1.89; O -3.05 -0.86 -0.49; Hf -1.76 2.55 -1.06; Si 0.29 1.12 3.73; O -1.72 0.26 -3.57"}}, "barrier_to_diffusion_eV": {"r²SCAN+rVV10": 0.9, "rev-vdW-DF2": 0.98, "PBE0-D3(BJ)": 1.0, "r²SCAN": 0.93}, "the_step_across_that_top_in_r²SCAN+rVV10": {"gas's_move_Å": 5.4, "film's_largest_move_Å": 0.2, "smallest_ring_found_that_the_gas_passes_through": "Hf₃Si₂O₅", "top_above_the_minima_on_its_two_sides,_at_the_relaxations'_settings_eV": [0.59, 0.85]}}, "cell 3": {"search": "The potential tried 74 windows and relaxed 22 hops among 16 sites, in 11,906 force calls. The path repeats after 11.5 Å. DFT was run at 1 of its 3 tops, and at 3 of rival paths.", "highest_top": {"energy_above_the_free_gas_eV": {"r²SCAN+rVV10": 1.19, "rev-vdW-DF2": 1.38, "PBE0-D3(BJ)": 1.38, "r²SCAN": 1.33}, "r²SCAN+rVV10": {"it_is": "the highest of a few structures that were relaxed across the path, as no saddle converged near the proposed one", "zero-point_energy_above_the_free_gas's_eV": 0.03, "gas's_wavenumbers_per_cm": [140, 340], "nearest_contacts_Å": "Ne···O 2.32, Ne···O 2.33, Ne···Hf 2.55, Ne···O 2.60, Ne···Si 2.77, Ne···O 2.83", "gas's_Bader_charge": -0.04, "from_its_centre_to_the_untouched_film's_nearest_atom_Å": 1.46, "film's_largest_move_Å": "O 0.86", "film's_strain_energy_eV": 0.73, "film's_bonds_changed": "none", "film's_atoms_within_4_Å_of_that_centre": "O 1.09 -0.28 2.03; O -1.61 1.01 -1.34; Hf -0.56 -0.26 -2.48; O 0.32 -1.91 -1.73; Si 2.25 -1.04 1.24; O 1.05 0.86 -2.48; O 2.86 -0.09 0.10; Hf -0.41 0.60 2.87; O 1.73 -2.37 0.48; O -2.00 -0.49 2.58; Si 1.40 -2.91 -1.01; Si -2.93 1.59 -0.68; O -3.61 0.42 0.23; O -0.67 2.58 2.78; O -2.67 2.95 0.17"}}, "barrier_to_diffusion_eV": {"r²SCAN+rVV10": 1.37, "rev-vdW-DF2": 1.5, "PBE0-D3(BJ)": 1.49, "r²SCAN": 1.41}, "the_step_across_that_top_in_r²SCAN+rVV10": {"gas's_move_Å": 4.6, "film's_largest_move_Å": 0.2, "smallest_ring_found_that_the_gas_passes_through": "Hf₃Si₄O₇", "top_above_the_minima_on_its_two_sides,_at_the_relaxations'_settings_eV": [1.1, 1.37]}}, "cell 4": {"search": "The potential tried 72 windows and relaxed 14 hops among 25 sites, in 7,624 force calls. The path repeats after 11.8 Å. DFT was run at 1 of its 5 tops, and at 0 of rival paths.", "highest_top": {"energy_above_the_free_gas_eV": {"r²SCAN+rVV10": 0.38, "rev-vdW-DF2": 0.6, "PBE0-D3(BJ)": 0.56, "r²SCAN": 0.51}, "r²SCAN+rVV10": {"it_is": "the highest of a few structures that were relaxed across the path, as no saddle converged near the proposed one", "zero-point_energy_above_the_free_gas's_eV": 0.03, "gas's_wavenumbers_per_cm": [210, 270], "nearest_contacts_Å": "Ne···O 2.47, Ne···O 2.47, Ne···O 2.59, Ne···O 2.59, Ne···O 2.60, Ne···O 2.61", "gas's_Bader_charge": -0.04, "from_its_centre_to_the_untouched_film's_nearest_atom_Å": 2.26, "film's_largest_move_Å": "O 0.20", "film's_strain_energy_eV": 0.09, "film's_bonds_changed": "none", "film's_atoms_within_4_Å_of_that_centre": "O 0.16 -1.38 -2.04; O -0.11 0.83 2.32; O -1.73 -1.88 -0.43; O 2.24 0.76 1.05; O 1.99 0.56 -1.57; O -2.41 0.97 -0.20; Hf -1.91 -0.26 -1.96; Hf -2.01 0.78 1.91; Si 1.31 1.56 2.18; O -0.68 1.03 -2.79; Si 1.55 -0.68 -2.55; Si 2.81 1.22 -0.40; O -2.38 -1.17 2.00; O 1.13 3.01 1.45; Si -2.56 -2.33 0.92; Hf -0.92 -3.17 -1.93"}}, "barrier_to_diffusion_eV": {"r²SCAN+rVV10": 0.53, "rev-vdW-DF2": 0.72, "PBE0-D3(BJ)": 0.67, "r²SCAN": 0.57}, "the_step_across_that_top_in_r²SCAN+rVV10": {"gas's_move_Å": 5.0, "film's_largest_move_Å": 0.2, "smallest_ring_found_that_the_gas_passes_through": "Hf₂Si₃O₅", "top_above_the_minima_on_its_two_sides,_at_the_relaxations'_settings_eV": [0.53, 0.31]}}, "cell 5": {"search": "The potential tried 71 windows and relaxed 5 hops among 18 sites, in 5,322 force calls. The path repeats after 11.7 Å. DFT was run at 2 of its 4 tops, and at 0 of rival paths.", "highest_top": {"energy_above_the_free_gas_eV": {"r²SCAN+rVV10": 0.43, "rev-vdW-DF2": 0.59, "PBE0-D3(BJ)": 0.6, "r²SCAN": 0.57}, "r²SCAN+rVV10": {"it_is": "a converged saddle", "zero-point_energy_above_the_free_gas's_eV": 0.03, "gas's_wavenumbers_per_cm": [160, 290], "nearest_contacts_Å": "Ne···O 2.41, Ne···O 2.46, Ne···O 2.47, Ne···O 2.67, Ne···O 2.72, Ne···Si 2.90", "gas's_Bader_charge": -0.04, "from_its_centre_to_the_untouched_film's_nearest_atom_Å": 1.99, "film's_largest_move_Å": "O 0.43", "film's_strain_energy_eV": 0.19, "film's_bonds_changed": "none", "film's_atoms_within_4_Å_of_that_centre": "O -1.61 1.65 -0.68; O 0.53 -2.31 0.64; O 2.39 -0.62 0.13; O 0.40 2.51 0.80; O -2.25 -0.90 -1.24; Si -2.76 0.53 -0.70; Hf 1.90 -1.35 1.93; Si -1.01 2.87 0.15; O -0.01 -1.32 2.83; O -3.12 0.28 0.87; O 2.30 0.58 2.56; Si 3.46 0.53 -0.12; O 0.34 -2.50 -2.48; Hf -1.56 -1.97 -2.71; Hf 1.87 2.57 2.06; Hf 1.05 -3.57 -0.88; O 1.62 3.11 -1.58; Hf -0.54 -3.26 2.13; O 3.36 1.93 0.68; O 1.51 1.26 -3.43; O 3.46 1.01 -1.70"}}, "barrier_to_diffusion_eV": {"r²SCAN+rVV10": 0.6, "rev-vdW-DF2": 0.71, "PBE0-D3(BJ)": 0.7, "r²SCAN": 0.65}, "the_step_across_that_top_in_r²SCAN+rVV10": {"gas's_move_Å": 2.9, "film's_largest_move_Å": 0.3, "smallest_ring_found_that_the_gas_passes_through": "Hf₄Si₂O₆", "top_above_the_minima_on_its_two_sides,_at_the_relaxations'_settings_eV": [0.14, 0.4]}}}, "run_times": ["r²SCAN+rVV10 relaxation and vibrations of the free gas, in VASP (1 atoms): 50 s on 16 vCPUs (AMD EPYC).", "single points in r²SCAN+rVV10, then rev-vdW-DF2, then r²SCAN, then PBE0-D3(BJ), in VASP, 16 runs (1 to 109 atoms): 209 to 3,168 s each on 16 vCPUs (AMD EPYC, Intel Xeon).", "r²SCAN+rVV10 relaxation of the film alone, in VASP, 9 runs (108 atoms): 326 to 947 s each on 16 vCPUs (AMD EPYC).", "the search for sites and paths with the learned potential PET-MAD-S 1.6, 5 runs (109 atoms): 885 to 2,315 s each on 16 vCPUs (AMD EPYC).", "r²SCAN+rVV10 relaxation of the gas at a site, in VASP, 18 runs (109 atoms): 213 to 698 s each on 16 vCPUs (AMD EPYC, Intel Xeon).", "r²SCAN+rVV10 search for the saddle at a top, in VASP, 15 runs (109 atoms): 461 to 1,426 s each on 16 vCPUs (AMD EPYC, Intel Xeon).", "r²SCAN+rVV10 relaxations from both sides of the highest top, in VASP, 5 runs (109 atoms): 1,294 to 3,532 s each on 16 vCPUs (AMD EPYC, Intel Xeon).", "single points in r²SCAN+rVV10, in VASP, 10 runs (108 atoms): 308 to 852 s each on 16 vCPUs (AMD EPYC, Intel Xeon).", "r²SCAN+rVV10 vibrations of the gas in the held film, in VASP, 10 runs (109 atoms): 559 to 823 s each on 16 vCPUs (AMD EPYC, Intel Xeon)."]}